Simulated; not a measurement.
{"series": "GaN with 4 Zn on cation sites and 4 Zr on cation sites, in a cell of 48 formula units, as a film", "what_changes": "the strain", "about": "These values are gathered from the members' own records, and the series may have further members that aren't given here. A pair of members is compared in the methods that have both. The methods disagree on it if two put it in opposite orders, each by more than any stated margin, and it's otherwise too close to tell if one is within that margin. Signs are counted likewise. A percentage is null where the mean size is within the margin. Agreement between methods doesn't show that they're right.", "quantities": [{"quantity": "the wurtzite phase's gap, in eV", "methods_and_checks": ["DFT, from structures that the learned potential PET-MAD proposed. Each semilocal functional has its own relaxations, and any other method is a single point on those of r²SCAN+rVV10. A film is a bulk cell, strained from its own composition's stress-free wurtzite phase. The gap counts a defect's level. The nearest checks against measurements follow. The HSE06 gap, against AlScN, AlBN, AlYN and ZnMgO films: 12% off on 13 values (mark 10%); the changes are 39% off; 7 of 8 go the right way. This missed our marks."], "members": [{"member": "-2%", "r²SCAN+rVV10": 2.06, "r²SCAN": 2.07, "PBEsol": 1.61, "LDA": 1.8, "HSE06": 2.95}, {"member": "0%", "r²SCAN+rVV10": 2.05, "r²SCAN": 2.06, "PBEsol": 1.61, "LDA": 1.8, "HSE06": 2.92}, {"member": "2%", "r²SCAN+rVV10": 1.87, "r²SCAN": 1.87, "PBEsol": 1.44, "LDA": 1.64, "HSE06": 2.74}], "agreement": {"margin": 0.03, "all methods": {"on_each_member's_sign": {"agree": 3, "disagree": 0}, "on_each_pair's_order": {"agree": 2, "disagree": 0, "too_close_to_tell": 1}}, "r²SCAN against r²SCAN+rVV10": {"on_each_member's_sign": {"agree": 3, "disagree": 0}, "on_each_pair's_order": {"agree": 2, "disagree": 0, "too_close_to_tell": 1}, "mean_difference": 0.00667, "mean_absolute_difference_as_percent_of_the_mean_size": 0.3, "mean_absolute_difference_in_changes_between_members_as_percent_of_their_mean_size": 5.3}, "PBEsol against r²SCAN+rVV10": {"on_each_member's_sign": {"agree": 3, "disagree": 0}, "on_each_pair's_order": {"agree": 2, "disagree": 0, "too_close_to_tell": 1}, "mean_difference": -0.44, "mean_absolute_difference_as_percent_of_the_mean_size": 22.1, "mean_absolute_difference_in_changes_between_members_as_percent_of_their_mean_size": 10.5}, "LDA against r²SCAN+rVV10": {"on_each_member's_sign": {"agree": 3, "disagree": 0}, "on_each_pair's_order": {"agree": 2, "disagree": 0, "too_close_to_tell": 1}, "mean_difference": -0.247, "mean_absolute_difference_as_percent_of_the_mean_size": 12.4, "mean_absolute_difference_in_changes_between_members_as_percent_of_their_mean_size": 15.8}, "HSE06 against r²SCAN+rVV10": {"on_each_member's_sign": {"agree": 3, "disagree": 0}, "on_each_pair's_order": {"agree": 2, "disagree": 0, "too_close_to_tell": 1}, "mean_difference": 0.877, "mean_absolute_difference_as_percent_of_the_mean_size": 44.0, "mean_absolute_difference_in_changes_between_members_as_percent_of_their_mean_size": 10.5}}}, {"quantity": "the barrier to uniform reversal by the layered hexagonal structure, in meV per formula unit", "methods_and_checks": ["DFT, from structures that the learned potential PET-MAD proposed. Each semilocal functional has its own relaxations, and any other method is a single point on those of r²SCAN+rVV10. A film is a bulk cell, strained from its own composition's stress-free wurtzite phase. A barrier is its top over the starting state, so it leaves out the larger climb from any lower structure on the way. Barriers have no measured values. The nearest checks against measurements follow, for r²SCAN+rVV10. The steepest slope of a uniform reversal's energy against its polarisation, in stress-free cells, against alloy films' coercive fields: 4.0 times as large on 9 values (mark 50%). This missed our marks. In clamped AlScN it's 6 times. Films switch by nuclei and moving walls. That slope's relative changes, against those of coercive fields: the changes are 39% off; 12 of 14 go the right way. This met our marks."], "members": [{"member": "-2%", "r²SCAN+rVV10": 551.2, "r²SCAN": 536.5, "PBEsol": 522.4, "LDA": 552.1, "HSE06": 545.7}, {"member": "0%", "r²SCAN+rVV10": 446.8, "r²SCAN": 441.7, "PBEsol": 423.5, "LDA": 445.3, "HSE06": 447.8}, {"member": "2%", "r²SCAN+rVV10": 357.2, "r²SCAN": 359.0, "PBEsol": 337.9, "LDA": 353.3, "HSE06": 363.3}], "agreement": {"margin": 2.0, "all methods": {"on_each_member's_sign": {"agree": 3, "disagree": 0}, "on_each_pair's_order": {"agree": 3, "disagree": 0}}, "r²SCAN against r²SCAN+rVV10": {"on_each_member's_sign": {"agree": 3, "disagree": 0}, "on_each_pair's_order": {"agree": 3, "disagree": 0}, "mean_difference": -6.0, "mean_absolute_difference_as_percent_of_the_mean_size": 1.6, "mean_absolute_difference_in_changes_between_members_as_percent_of_their_mean_size": 8.5}, "PBEsol against r²SCAN+rVV10": {"on_each_member's_sign": {"agree": 3, "disagree": 0}, "on_each_pair's_order": {"agree": 3, "disagree": 0}, "mean_difference": -23.8, "mean_absolute_difference_as_percent_of_the_mean_size": 5.3, "mean_absolute_difference_in_changes_between_members_as_percent_of_their_mean_size": 4.9}, "LDA against r²SCAN+rVV10": {"on_each_member's_sign": {"agree": 3, "disagree": 0}, "on_each_pair's_order": {"agree": 3, "disagree": 0}, "mean_difference": -1.5, "mean_absolute_difference_as_percent_of_the_mean_size": 0.5, "mean_absolute_difference_in_changes_between_members_as_percent_of_their_mean_size": 2.5}, "HSE06 against r²SCAN+rVV10": {"on_each_member's_sign": {"agree": 3, "disagree": 0}, "on_each_pair's_order": {"agree": 3, "disagree": 0}, "mean_difference": 0.533, "mean_absolute_difference_as_percent_of_the_mean_size": 0.9, "mean_absolute_difference_in_changes_between_members_as_percent_of_their_mean_size": 6.0}}}, {"quantity": "the barrier on the lowest free path found, in meV per formula unit", "methods_and_checks": ["DFT, from structures that the learned potential PET-MAD proposed. Each semilocal functional has its own relaxations, and any other method is a single point on those of r²SCAN+rVV10. A film is a bulk cell, strained from its own composition's stress-free wurtzite phase. A barrier is its top over the starting state, so it leaves out the larger climb from any lower structure on the way. On a free path the rows of atoms needn't reverse in step, so its barrier depends on the cell's size. The main method is r²SCAN+rVV10. The other methods have only the saddle that is highest in the main one. Barriers have no measured values. The nearest checks against measurements follow, for r²SCAN+rVV10. The steepest slope of a uniform reversal's energy against its polarisation, in stress-free cells, against alloy films' coercive fields: 4.0 times as large on 9 values (mark 50%). This missed our marks. In clamped AlScN it's 6 times. Films switch by nuclei and moving walls. That slope's relative changes, against those of coercive fields: the changes are 39% off; 12 of 14 go the right way. This met our marks."], "members": [{"member": "-2%", "r²SCAN+rVV10": 114.9, "r²SCAN": 107.4, "PBEsol": 107.7, "LDA": 115.9, "HSE06": 103.8}, {"member": "0%", "r²SCAN+rVV10": 103.4, "r²SCAN": 97.5, "PBEsol": 96.5, "LDA": 103.5, "HSE06": 94.7}, {"member": "2%", "r²SCAN+rVV10": 94.3, "r²SCAN": 90.3, "PBEsol": 88.7, "LDA": 93.8, "HSE06": 89.5}], "agreement": {"margin": 2.0, "all methods": {"on_each_member's_sign": {"agree": 3, "disagree": 0}, "on_each_pair's_order": {"agree": 3, "disagree": 0}}, "r²SCAN against r²SCAN+rVV10": {"on_each_member's_sign": {"agree": 3, "disagree": 0}, "on_each_pair's_order": {"agree": 3, "disagree": 0}, "mean_difference": -5.8, "mean_absolute_difference_as_percent_of_the_mean_size": 5.6, "mean_absolute_difference_in_changes_between_members_as_percent_of_their_mean_size": 17.0}, "PBEsol against r²SCAN+rVV10": {"on_each_member's_sign": {"agree": 3, "disagree": 0}, "on_each_pair's_order": {"agree": 3, "disagree": 0}, "mean_difference": -6.57, "mean_absolute_difference_as_percent_of_the_mean_size": 6.3, "mean_absolute_difference_in_changes_between_members_as_percent_of_their_mean_size": 7.8}, "LDA against r²SCAN+rVV10": {"on_each_member's_sign": {"agree": 3, "disagree": 0}, "on_each_pair's_order": {"agree": 3, "disagree": 0}, "mean_difference": 0.2, "mean_absolute_difference_as_percent_of_the_mean_size": 0.5, "mean_absolute_difference_in_changes_between_members_as_percent_of_their_mean_size": 7.3}, "HSE06 against r²SCAN+rVV10": {"on_each_member's_sign": {"agree": 3, "disagree": 0}, "on_each_pair's_order": {"agree": 3, "disagree": 0}, "mean_difference": -8.2, "mean_absolute_difference_as_percent_of_the_mean_size": 7.9, "mean_absolute_difference_in_changes_between_members_as_percent_of_their_mean_size": 30.6}}}, {"quantity": "the polarisation that reverses by the layered hexagonal structure, in μC/cm²", "methods_and_checks": ["DFT, from structures that the learned potential PET-MAD proposed. Each semilocal functional has its own relaxations, and any other method is a single point on those of r²SCAN+rVV10. A film is a bulk cell, strained from its own composition's stress-free wurtzite phase. The nearest checks against measurements follow, for r²SCAN+rVV10. The polarisation, against the remanent one of AlScN, AlBN, AlYN, AlGdN, GaScN and ZnMgO films: 7% off on 15 values (mark 10%); the changes are 37% off; 6 of 6 go the right way. This met our marks."], "members": [{"member": "-2%", "r²SCAN+rVV10": 136.2, "r²SCAN": 135.4, "PBEsol": 136.0, "LDA": 138.9}, {"member": "0%", "r²SCAN+rVV10": 126.7, "r²SCAN": 126.3, "PBEsol": 126.6, "LDA": 128.9}, {"member": "2%", "r²SCAN+rVV10": 118.3, "r²SCAN": 118.1, "PBEsol": 118.1, "LDA": 120.1}], "agreement": {"margin": 0.3, "all methods": {"on_each_member's_sign": {"agree": 3, "disagree": 0}, "on_each_pair's_order": {"agree": 3, "disagree": 0}}, "r²SCAN against r²SCAN+rVV10": {"on_each_member's_sign": {"agree": 3, "disagree": 0}, "on_each_pair's_order": {"agree": 3, "disagree": 0}, "mean_difference": -0.467, "mean_absolute_difference_as_percent_of_the_mean_size": 0.4, "mean_absolute_difference_in_changes_between_members_as_percent_of_their_mean_size": 3.4}, "PBEsol against r²SCAN+rVV10": {"on_each_member's_sign": {"agree": 3, "disagree": 0}, "on_each_pair's_order": {"agree": 3, "disagree": 0}, "mean_difference": -0.167, "mean_absolute_difference_as_percent_of_the_mean_size": 0.1, "mean_absolute_difference_in_changes_between_members_as_percent_of_their_mean_size": 0.6}, "LDA against r²SCAN+rVV10": {"on_each_member's_sign": {"agree": 3, "disagree": 0}, "on_each_pair's_order": {"agree": 3, "disagree": 0}, "mean_difference": 2.23, "mean_absolute_difference_as_percent_of_the_mean_size": 1.8, "mean_absolute_difference_in_changes_between_members_as_percent_of_their_mean_size": 5.0}}}]}